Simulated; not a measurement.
{"material": "amorphous SiO₂/largely crystalline HfO₂ with an oxide layer of 50% Mg and 50% Sc, at 10.9×10¹⁴ cations/cm²", "family": "thinner and thicker dipole layers between amorphous silica and largely crystalline hafnia", "design": {"dopant": "Sc", "codopant": "Mg", "share": 50, "cations": 12}, "added_cations_1e14_per_cm2": {"Mg": 5.44, "Sc": 5.44}, "method": "Learned potentials made this structure. NEP89 quenched the two films, and PET-MAD relaxed them, and then, with every mass set to 25 u, melted the middle of the stack at 5000 K, held it at 3200 K for 4.5 ps, cooled it to 1400 K in 9 ps and then to 100 K, and relaxed it. r²SCAN at 500 eV (PAW, Γ point, dipole correction) then relaxed it for up to 12 steps, towards 0.12 eV/Å. Atoms tagged 0 stayed where the potentials put them, and those tagged 2 moved as one body. The undoped stacks' and crystalline oxides' values were calculated beforehand in the DFT code, with the same PAW files. A threshold shift is the vacuum step of a blank, which is the same stack with a layer of HfO₂, less this stack's. The blank's layer has as many cations as this one. What HSE06 adds to the blank is taken from a blank with eight. No cell was tested for whether bonds still join the silica to the hafnia.", "check_against_measurements": "At this dose the method failed its check. With La, Al and Y, mean shifts from the blank were 0.37 V off, where predicting no shift gives 0.29, though the three came out in the measured order. From the stack with no layer, which wasn't the check's zero, they were 0.20 V off. The measured values were interpolated or scaled from other doses, and the other elements and quantities are unchecked at this one. Measured with Mg alone, in other stacks: −0.2 V (Ritzenthaler et al., ICICDT 2015) and −0.5 V (Sato et al., VLSI Symposium 2008), both at unknown doses. Measured with Sc alone, in other stacks: −0.05 V for a whole film of its oxide, with fixed charge taken out (Adachi et al., ECS Transactions 11(4), 157, 2007).", "limits": "There is no silicon channel, gate metal or fixed charge, and the layer was put at the interface by hand. The potentials have no explicit long-range electrostatics. PET-MAD's energies favour large dipoles more than r²SCAN's do, so it probably exaggerates differences between layers. The slab's free faces can set its gap. The melt's height is fixed by an assumed volume for each oxide, which the added thickness mostly repeats.", "note": "This is one small glass. Its step scatters from glass to glass by 0.6 to 1.2 V, depending on the layer, so only the mean of many is a prediction. A state's shares are as the DFT code divides it among the atoms, and another division would give other shares.", "zero_of_the_shifts": "The blank only adds HfO₂ to HfO₂, which should shift nothing, yet its vacuum step lies 0.41 ± 0.05 V from that of the stack with no layer, for an unknown cause. So the zero of these shifts is unsure by about that much, and those from the blank were mostly more negative than the measured ones.", "threshold_shift_of_all_cells_V": {"mean": -0.558, "standard_error": 0.078, "cells": 127, "mean_from_the_stack_with_no_layer": -0.146}, "r2SCAN": {"vacuum_step_hafnia_less_silica_eV": -1.183, "slab_gap_eV": 4.099, "highest_filled_state_shares": {"O": 0.96, "Si": 0.0, "Hf": 0.04, "Mg": 0.0, "Sc": 0.0}, "lowest_empty_state_shares": {"O": 0.43, "Si": 0.0, "Hf": 0.52, "Mg": 0.0, "Sc": 0.04}, "threshold_shift_V": -0.612, "largest_force_left_eV_per_angstrom": 0.171, "dopants": {"Mg": {"effective_coordination_number": 4.33, "oxygen_bond_angstrom": 2.054, "share_of_its_oxygens_on_Si": 0.45, "share_of_its_oxygens_on_Hf": 0.7}, "Sc": {"effective_coordination_number": 4.86, "oxygen_bond_angstrom": 2.075, "share_of_its_oxygens_on_Si": 0.32, "share_of_its_oxygens_on_Hf": 0.72}}, "Si_O_Si_bridges": 38, "oxygens_on_one_Si": 20, "O_O_bonds": 0}, "structure_from_the_learned_potentials": {"cell_angstrom": [10.5, 10.5, 30.0], "elements": "O O O O O O O O O O Si O O Si O Si O Si Si Si O O Si O Si Si O O O O O O O O O Si Si Si Si O O O O Si Si Si Si O O O O O O Si O Si Si Si O Si Si O O O Si O O O O O O O O O Hf O O Hf O O O O Hf Hf O Hf Hf O O O O O O O Hf Hf Hf O O O Hf O O O O Hf O O O O O Hf Hf O O O O Hf O O O Hf Hf O O Hf Hf O O O Hf O Hf O O Hf Hf O Hf O Hf O O O Mg O Mg O O O O O Mg Sc Mg Sc Sc Sc O Mg Mg O Sc Sc O O O O O O O", "tags": "111111010110011001101100110001111110100000001100101011010100010101000000212212122222111121121111122112211112221212222211212122112222211111212211111111111111111111111111111", "positions_angstrom": [[2.392, 7.072, 12.563], [4.402, 5.546, 13.471], [9.36, 10.326, 10.969], [1.39, 0.405, 10.169], [9.972, 5.565, 11.241], [10.469, 4.308, 13.414], [4.453, 9.65, 7.035], [0.223, 8.788, 12.434], [8.537, 1.467, 6.586], [8.106, 7.177, 10.504], [3.384, 5.774, 12.284], [7.376, 3.233, 5.273], [0.946, 4.693, 7.275], [8.48, 0.684, 14.951], [5.481, 0.377, 10.947], [6.876, 3.673, 9.197], [5.668, 2.308, 6.798], [4.386, 1.1, 11.968], [1.797, 1.963, 10.466], [7.638, 4.477, 6.314], [7.586, 4.626, 10.277], [6.983, 2.106, 9.656], [7.037, 1.801, 6.058], [3.736, 7.984, 9.094], [1.24, 3.404, 12.897], [10.412, 10.305, 9.767], [4.227, 7.091, 6.687], [0.634, 2.072, 6.867], [2.06, 8.692, 7.168], [9.017, 5.332, 15.856], [2.23, 4.589, 12.323], [4.043, 5.948, 10.793], [9.239, 0.238, 13.586], [0.822, 2.467, 11.659], [3.228, 6.747, 16.748], [10.15, 5.696, 7.299], [9.137, 6.975, 15.479], [1.544, 3.213, 7.604], [5.978, 0.838, 9.445], [6.539, 0.26, 5.681], [0.088, 8.867, 9.001], [5.784, 6.479, 8.664], [7.687, 3.846, 7.812], [4.573, 2.698, 7.924], [7.125, 7.617, 11.705], [4.831, 7.06, 9.883], [0.469, 8.68, 7.419], [9.09, 5.178, 6.174], [5.707, 7.947, 10.938], [5.279, 3.87, 8.839], [3.543, 10.417, 12.787], [10.352, 9.984, 6.643], [3.295, 1.998, 11.139], [9.31, 9.613, 12.41], [9.738, 0.863, 8.773], [2.295, 5.413, 16.948], [5.798, 6.813, 7.056], [8.793, 5.743, 10.209], [4.536, 1.378, 8.88], [9.944, 0.983, 7.173], [3.575, 8.362, 7.505], [7.841, 8.887, 12.452], [6.461, 5.6, 6.227], [8.612, 2.345, 15.126], [6.073, 9.755, 6.898], [5.186, 1.79, 13.2], [9.519, 5.755, 8.792], [6.605, 8.215, 6.746], [3.15, 3.108, 7.263], [6.627, 10.364, 8.314], [1.504, 2.949, 9.192], [10.481, 7.232, 6.902], [4.58, 1.342, 22.909], [4.163, 0.274, 15.733], [1.078, 8.063, 24.299], [1.075, 9.317, 22.716], [4.352, 0.963, 18.639], [6.326, 5.478, 23.199], [1.562, 5.878, 18.357], [1.08, 6.591, 22.911], [6.326, 4.104, 24.669], [8.074, 9.319, 22.716], [9.827, 5.48, 23.199], [4.579, 2.811, 24.301], [7.576, 4.239, 18.454], [1.431, 2.228, 20.968], [10.184, 3.804, 15.342], [10.058, 0.227, 21.092], [8.077, 6.594, 22.909], [5.797, 3.0, 20.263], [2.654, 0.367, 21.081], [1.08, 4.066, 22.719], [6.348, 0.41, 21.071], [7.354, 6.988, 18.161], [1.468, 2.557, 17.851], [3.093, 7.414, 18.848], [5.784, 6.612, 14.507], [2.829, 1.664, 24.726], [2.827, 4.105, 24.677], [4.732, 8.286, 14.54], [8.156, 0.227, 20.224], [9.822, 1.665, 24.726], [2.829, 6.915, 24.727], [6.394, 5.602, 21.02], [9.778, 7.86, 16.69], [5.554, 0.565, 17.154], [6.141, 2.504, 16.758], [6.327, 9.355, 24.674], [8.078, 1.347, 22.9], [4.577, 6.594, 22.907], [2.786, 5.528, 21.059], [9.825, 0.229, 23.2], [4.636, 1.346, 20.515], [6.326, 6.913, 24.726], [9.827, 6.915, 24.725], [4.583, 9.318, 22.714], [4.574, 4.066, 22.718], [2.827, 0.229, 23.199], [3.244, 2.857, 20.743], [1.486, 7.727, 20.157], [1.076, 1.342, 22.916], [1.009, 9.696, 20.019], [4.579, 8.063, 24.299], [10.015, 9.629, 18.673], [2.828, 9.356, 24.668], [8.077, 2.813, 24.295], [8.011, 8.869, 17.61], [1.246, 5.003, 15.82], [8.077, 4.071, 22.713], [6.332, 1.662, 24.723], [8.076, 8.063, 24.3], [9.826, 4.107, 24.67], [6.33, 0.226, 23.198], [8.585, 2.237, 19.864], [1.258, 1.185, 19.255], [0.947, 5.638, 20.3], [6.25, 7.22, 19.753], [9.639, 5.349, 21.01], [1.077, 2.815, 24.303], [4.727, 5.75, 18.918], [2.828, 5.477, 23.203], [9.822, 9.356, 24.671], [0.946, 3.678, 19.674], [4.605, 8.284, 19.719], [3.488, 8.741, 16.031], [6.881, 6.528, 12.857], [2.455, 0.934, 14.984], [7.508, 0.517, 18.254], [3.041, 3.953, 17.324], [2.25, 9.031, 17.967], [10.149, 3.047, 17.261], [9.106, 10.343, 16.183], [5.093, 4.186, 17.42], [7.836, 4.015, 20.478], [5.228, 10.173, 14.14], [0.556, 9.637, 16.771], [2.109, 8.978, 13.101], [8.179, 2.478, 17.863], [1.833, 9.393, 15.008], [6.286, 2.49, 14.737], [7.443, 5.528, 16.991], [7.568, 7.405, 15.52], [0.414, 6.295, 12.68], [4.556, 4.543, 20.612], [5.896, 5.123, 15.879], [7.607, 8.829, 19.708], [6.084, 9.161, 17.126], [1.396, 1.057, 16.611], [1.567, 2.558, 14.235], [9.936, 7.066, 14.133], [6.857, 0.512, 14.938]]}, "structure_after_r2SCAN": {"cell_angstrom": [10.5, 10.5, 30.0], "elements": "O O O O O O O O O O Si O O Si O Si O Si Si Si O O Si O Si Si O O O O O O O O O Si Si Si Si O O O O Si Si Si Si O O O O O O Si O Si Si Si O Si Si O O O Si O O O O O O O O O Hf O O Hf O O O O Hf Hf O Hf Hf O O O O O O O Hf Hf Hf O O O Hf O O O O Hf O O O O O Hf Hf O O O O Hf O O O Hf Hf O O Hf Hf O O O Hf O Hf O O Hf Hf O Hf O Hf O O O Mg O Mg O O O O O Mg Sc Mg Sc Sc Sc O Mg Mg O Sc Sc O O O O O O O", "tags": "111111010110011001101100110001111110100000001100101011010100010101000000212212122222111121121111122112211112221212222211212122112222211111212211111111111111111111111111111", "positions_angstrom": [[2.438, 7.023, 12.552], [4.409, 5.375, 13.408], [9.324, 10.261, 10.974], [1.352, 0.389, 10.216], [9.928, 5.411, 11.283], [10.65, 4.3, 13.562], [4.453, 9.65, 7.035], [0.156, 8.545, 12.279], [8.537, 1.467, 6.586], [8.142, 7.152, 10.51], [3.401, 5.708, 12.24], [7.376, 3.233, 5.273], [0.946, 4.693, 7.275], [8.556, 0.546, 14.908], [5.503, 0.36, 10.934], [6.876, 3.673, 9.197], [5.668, 2.308, 6.798], [4.392, 1.046, 11.971], [1.771, 1.959, 10.477], [7.638, 4.477, 6.314], [7.566, 4.624, 10.278], [6.985, 2.105, 9.643], [7.037, 1.801, 6.058], [3.736, 7.984, 9.094], [1.314, 3.353, 12.894], [10.382, 10.294, 9.776], [4.227, 7.091, 6.687], [0.634, 2.072, 6.867], [2.06, 8.692, 7.168], [9.23, 5.203, 15.999], [2.246, 4.54, 12.224], [4.044, 5.917, 10.749], [9.38, -0.014, 13.616], [0.774, 2.498, 11.632], [3.351, 6.393, 16.579], [10.15, 5.696, 7.299], [9.214, 6.818, 15.501], [1.544, 3.213, 7.604], [5.978, 0.838, 9.445], [6.539, 0.26, 5.681], [0.088, 8.867, 9.001], [5.784, 6.479, 8.664], [7.687, 3.846, 7.812], [4.573, 2.698, 7.924], [7.112, 7.519, 11.7], [4.826, 7.046, 9.873], [0.469, 8.68, 7.419], [9.09, 5.178, 6.174], [5.71, 7.907, 10.939], [5.279, 3.87, 8.839], [3.612, 10.287, 12.721], [10.352, 9.984, 6.643], [3.266, 1.934, 11.156], [9.294, 9.452, 12.371], [9.738, 0.863, 8.773], [2.549, 5.086, 17.087], [5.798, 6.813, 7.056], [8.801, 5.703, 10.218], [4.536, 1.378, 8.88], [9.944, 0.983, 7.173], [3.575, 8.362, 7.505], [7.802, 8.79, 12.471], [6.461, 5.6, 6.227], [8.698, 2.212, 14.931], [6.073, 9.755, 6.898], [5.161, 1.739, 13.206], [9.519, 5.755, 8.792], [6.605, 8.215, 6.746], [3.15, 3.108, 7.263], [6.627, 10.364, 8.314], [1.504, 2.949, 9.192], [10.481, 7.232, 6.902], [4.488, 1.329, 22.894], [4.278, 0.056, 15.648], [0.986, 8.05, 24.283], [0.983, 9.304, 22.7], [4.314, 0.7, 18.578], [6.234, 5.465, 23.183], [1.768, 5.792, 18.37], [0.988, 6.578, 22.895], [6.234, 4.09, 24.653], [7.982, 9.306, 22.7], [9.735, 5.467, 23.183], [4.487, 2.798, 24.285], [7.487, 4.174, 18.419], [1.292, 2.283, 20.935], [10.177, 3.597, 15.392], [9.935, 0.177, 21.098], [7.985, 6.581, 22.893], [5.49, 2.97, 19.822], [2.569, 0.315, 21.068], [0.988, 4.052, 22.703], [6.17, 0.453, 21.08], [7.496, 6.924, 18.23], [1.455, 2.489, 17.785], [3.184, 7.411, 18.674], [5.817, 6.332, 14.486], [2.737, 1.65, 24.711], [2.735, 4.091, 24.661], [4.878, 8.066, 14.504], [7.989, 0.234, 20.367], [9.731, 1.652, 24.71], [2.737, 6.902, 24.711], [6.34, 5.529, 21.004], [9.77, 7.801, 16.673], [5.585, 0.332, 17.122], [6.288, 2.217, 16.783], [6.235, 9.342, 24.658], [7.986, 1.334, 22.884], [4.486, 6.58, 22.892], [2.7, 5.47, 21.076], [9.733, 0.216, 23.184], [4.47, 1.299, 20.392], [6.234, 6.899, 24.71], [9.735, 6.902, 24.709], [4.491, 9.305, 22.698], [4.482, 4.053, 22.702], [2.735, 0.216, 23.183], [3.117, 2.815, 20.814], [1.589, 7.764, 20.016], [0.984, 1.328, 22.9], [0.958, 9.703, 20.167], [4.487, 8.05, 24.283], [10.233, 9.502, 18.607], [2.736, 9.343, 24.652], [7.985, 2.8, 24.279], [8.224, 8.843, 17.773], [1.406, 4.276, 16.262], [7.985, 4.058, 22.697], [6.24, 1.649, 24.708], [7.984, 8.05, 24.284], [9.734, 4.093, 24.654], [6.238, 0.213, 23.182], [8.481, 2.269, 20.016], [1.181, 1.162, 19.268], [0.956, 5.693, 20.231], [6.248, 7.19, 19.715], [9.609, 5.374, 20.967], [0.985, 2.801, 24.287], [4.746, 5.83, 18.949], [2.736, 5.463, 23.188], [9.73, 9.343, 24.655], [0.86, 3.704, 19.629], [4.677, 8.354, 19.544], [3.445, 8.504, 15.767], [6.884, 6.376, 12.79], [2.595, 0.816, 14.911], [7.571, 0.418, 18.4], [3.313, 3.726, 17.658], [2.44, 8.799, 17.49], [10.03, 2.733, 17.268], [9.155, 10.326, 16.227], [5.397, 3.85, 17.677], [7.936, 4.154, 20.445], [5.354, 9.948, 14.066], [0.662, 9.57, 16.686], [2.061, 8.965, 12.898], [8.149, 2.342, 17.966], [1.848, 9.343, 14.791], [6.322, 2.355, 14.736], [7.471, 5.494, 16.953], [7.612, 7.006, 15.426], [0.439, 6.247, 12.642], [4.46, 4.506, 20.544], [5.971, 4.807, 15.876], [7.675, 8.788, 19.835], [6.387, 9.053, 17.062], [1.528, 0.982, 16.562], [1.732, 2.396, 14.106], [10.091, 6.95, 14.209], [6.946, 0.37, 14.814]]}, "run_times": ["melt and quench of 2 cells with the learned potential PET-MAD, 64 runs (171 atoms): 2,186 to 6,576 s each on 4 vCPUs (AMD EPYC, Intel Xeon).", "r²SCAN relaxation, 127 runs (171 atoms): 106 to 808 s each on 16 vCPUs (AMD EPYC, Intel Xeon).", "HSE06 single point, 4 runs (171 atoms): 643 to 748 s each on 16 vCPUs (AMD EPYC)."]}